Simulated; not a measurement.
{"compound": "Mn2(C9H20N3)2(hmds)2", "formula": "C30H76Mn2N8Si4", "g_per_mol": 771.2, "ligands_with_charges_guessed_from_their_bond_lengths": {"C9H20N3": "CCN(CC)C(=[N-])N(CC)CC, bound by 1 N to 2 metal atoms", "hmds": "C[Si](C)(C)[N-][Si](C)(C)C, bound by 1 N"}, "crystal": "The start is a measured structure (at 100 K, Scott D. Bunge et al., 2009, doi:10.1021/ic9007153; COD 4302929). As it's used here, it's in P-1 and is made of molecules, with 2 C30H76Mn2N8Si4 in a primitive cell.", "method": "Plane-wave PAW DFT in VASP 6.6.1, at 520 eV, without spin–orbit coupling. rev-vdW-DF2 relaxed the crystal, with its cell and in its starting symmetry unless a mode at Γ proved clearly unstable, and the free molecule. r²SCAN-D4, r²SCAN+rVV10 and, in all but the dearest crystals, PBE0-D4 are single points on those structures. The compound is taken to stay this crystal and to evaporate whole: melting, other crystal forms, the loss of a ligand and decomposition weren't calculated, so a value doesn't show that it can be sublimed. Each molecule is in a cube that keeps it over 9 Å from its images, with a dipole correction. The crystal's k-mesh is 2×2×1 for its energies, in a primitive cell of 11.4×13.7×15.8 Å, and repeats over at least 10.5 Å for its relaxation. PBE0's exact exchange is cut off at 7 Å in both phases. No other size of molecule was tried in the vapour. Its vibrations weren't calculated, so it has no vapour pressure, and the crystal's stability is untested.", "known_errors": ["In a check against measurements, rev-vdW-DF2 met our marks for enthalpies and temperatures, but missed our mark for changes between like compounds. They're mostly halides, carbonyls, cyclopentadienyls and β-diketonates, with no amide or alkoxide. Some vibrations, single points and gases' shapes were redone after its first scores.", "On 69 measured crystals the enthalpy's mean error was 13% in rev-vdW-DF2, 13% in r²SCAN-D4, 19% in r²SCAN+rVV10 and 11% in PBE0-D4, with biases of +8%, +3%, +17% and +3%. Part of that is the measurements', as two of one compound differ by 13% on average, in the 39 that have several. In rev-vdW-DF2 the change between 92 like pairs was off by 14 kJ/mol (81% of its mean size), with the right sign in 40 of the 53 changes of 10 kJ/mol or more.", "On 29, the kelvins at which a measured pressure is reached were off by 8%, 12%, 8% and 12%, in that order of methods, and the pressures by a mean 1.0, 1.6, 1.0 and 1.7 powers of ten. For the 16 metal-organics, hypothetical packings included, log10 of the calculated pressure over the measured one averaged +1.2, +1.9, +0.1 and +2.4, and 9 M(acac)3's entropies of sublimation were 12 to 20% too high, which r²SCAN+rVV10's high enthalpies offset.", "Hypothetical packings were off by 24% in 25 enthalpies and 15% in 6 temperatures, in rev-vdW-DF2. The worst temperature, ZrBr4's, was off by -44%.", "A second DFT program, our DFT code, repeated 44 early crystals' static energies on the same structures. It differed by a mean 1.5% in r²SCAN+rVV10, but was always lower in rev-vdW-DF2: by 4 to 7% for compounds with carbon, and by up to 18% for halides.", "In small crystals, 680 eV (six tested) or finer grids (five) moved the static energies by 0.6% at most. Another 3 Å on the least vacuum and the mesh's least repeat (eleven) moved them by up to 0.3%, or 2% in SbI3. A larger cell for the vibrations moved six crystals' entropies by up to 1.6%, and their lowest optical modes by up to 7%, but in 39 whose first cell had forces of over 0.04 eV/Å it moved the entropy by up to 6%, and in 17 of those a low mode by 10 to 58%. ", "For a random 30 early molecules of over 35 atoms, a longer search of the gas's shapes, from another seed, gained at most 0.6 kJ/mol (0.3% of the static energy). "], "spin": {"net_unpaired_electrons": "0 (opposed spins)", "about": "The lowest that a first search found in r²SCAN, for the molecule in its starting shape. It's held in both phases, with the crystal's molecules parallel. The others may differ in a metal's own spin, and so needn't be a ladder of couplings. A second search started with some metals' moments reversed or lowered, and the others are the lowest from both. The monomer's spin was chosen separately.", "others_in_kJ_per_mol_above_it": {"10": 24, "2 (partly opposed)": 135, "8": 159, "4 (partly opposed)": 198, "6": 213, "0": 660}}, "sublimation": [{"change": "Mn2(C9H20N3)2(hmds)2, crystal → Mn2(C9H20N3)2(hmds)2, gas", "static_energy_kJ_per_mol": {"rev-vdW-DF2": 192.3, "r²SCAN-D4": 165.2, "r²SCAN+rVV10": 193.6, "PBE0-D4": 159.5, "range": "34.1 kJ/mol, 19% of their mean size"}, "enthalpy_at_298_K_kJ_per_mol_guessed_as_2RT_less": {"rev-vdW-DF2": 187.4, "r²SCAN-D4": 160.3, "r²SCAN+rVV10": 188.7, "PBE0-D4": 154.5, "range": "34.2 kJ/mol, 20% of their mean size"}}, {"change": "1/2 Mn2(C9H20N3)2(hmds)2, crystal → MnC15H38N4Si2 (the monomer), gas", "static_energy_kJ_per_mol": {"rev-vdW-DF2": 221.0, "r²SCAN-D4": 210.7, "r²SCAN+rVV10": 227.3, "PBE0-D4": 208.5, "range": "18.8 kJ/mol, 9% of their mean size"}, "enthalpy_at_298_K_kJ_per_mol_guessed_as_2RT_less": {"rev-vdW-DF2": 216.0, "r²SCAN-D4": 205.7, "r²SCAN+rVV10": 222.3, "PBE0-D4": 203.5, "range": "18.8 kJ/mol, 9% of their mean size"}}], "parts_of_the_first_static_energy_kJ_per_mol": {"parting_the_rigid_molecules_in_rev-vdW-DF2": 203.0, "their_relaxing_in_the_gas_in_rev-vdW-DF2": -10.7, "the_D4_term_of_r²SCAN-D4": 125.1, "the_D4_term_of_PBE0-D4": 191.4}, "in_rev-vdW-DF2": {"mean_bonds_Å": {"measured": {"Mn–N": 2.029, "Mn to Mn (bridged, and perhaps no bond)": 2.85}, "relaxed_crystal": {"Mn–N": 1.979, "Mn to Mn (bridged, and perhaps no bond)": 2.634}, "gas": {"Mn–N": 1.977, "Mn to Mn (bridged, and perhaps no bond)": 2.648}}, "crystal": {"density_g_per_cm3": 1.175, "short_contacts_between_molecules_Å": {"H···H": 2.11, "C···H": 2.75, "C···C": 3.61}, "space_group": "P-1", "hall_symbol": "-P 1", "cell_Å_and_degrees": [11.4, 13.67, 15.8, 72.883, 87.349, 68.273], "fractional_sites": "Mn 0.9023 0.8483 0.2482; Mn 0.0936 0.6647 0.2518; Si 0.7026 0.9978 0.3542; Si 0.7267 0.0894 0.1546; Si 0.2489 0.4100 0.3278; Si 0.3439 0.5459 0.1681; N 0.8727 0.6140 0.1284; N 0.7142 0.6987 0.2111; N 0.1711 0.9193 0.2978; N 0.2091 0.7618 0.4190; N 0.7678 0.9878 0.2552; N 0.2399 0.5303 0.2485; N 0.9126 0.7206 0.2090; N 0.0811 0.7904 0.2926; C 0.8377 0.6798 0.1842; C 0.1499 0.8224 0.3341; C 0.9546 0.7261 0.0041; C 0.9329 0.4089 0.1794; C 0.7523 0.6624 0.3732; C 0.5799 0.8615 0.0882; C 0.2615 0.0107 0.1672; C 0.0616 0.0971 0.3315; C 0.1924 0.6514 0.5716; C 0.4253 0.6404 0.3951; C 0.9800 0.6151 0.0742; C 0.8299 0.5225 0.1383; C 0.6797 0.7430 0.2864; C 0.6105 0.7408 0.1416; C 0.1552 0.9699 0.2016; C 0.1761 0.9882 0.3524; C 0.1650 0.6763 0.4722; C 0.3461 0.7361 0.4302; C 0.8134 0.8869 0.4496; C 0.5436 0.9814 0.3653; C 0.6742 0.1343 0.3737; C 0.5501 0.1520 0.1243; C 0.7751 0.2090 0.1497; C 0.8114 0.0268 0.0659; C 0.2719 0.2922 0.2809; C 0.3858 0.3577 0.4132; C 0.0984 0.4367 0.3885; C 0.5164 0.4800 0.2102; C 0.3323 0.4873 0.0753; C 0.3049 0.6987 0.1146; H 0.9375 0.7920 0.0352; H 0.8712 0.7483 0.9595; H 0.0367 0.7225 0.9637; H 0.8935 0.3448 0.1859; H 0.9671 0.4014 0.2459; H 0.0148 0.3920 0.1386; H 0.7372 0.5841 0.3883; H 0.7200 0.6976 0.4283; H 0.8547 0.6435 0.3703; H 0.5634 0.9140 0.1321; H 0.4944 0.8928 0.0433; H 0.6587 0.8700 0.0475; H 0.2588 0.0803 0.1899; H 0.2535 0.0384 0.0941; H 0.3546 0.9435 0.1896; H 0.0611 0.1523 0.2647; H 0.0634 0.1412 0.3794; H 0.9728 0.0817 0.3360; H 0.2942 0.6101 0.5923; H 0.1453 0.5964 0.6090; H 0.1559 0.7278 0.5910; H 0.4135 0.5630 0.4316; H 0.5265 0.6260 0.4016; H 0.3977 0.6585 0.3245; H 0.9972 0.5510 0.0410; H 0.0665 0.5902 0.1169; H 0.7934 0.5278 0.0728; H 0.7508 0.5331 0.1814; H 0.5775 0.7606 0.2923; H 0.6914 0.8230 0.2731; H 0.5271 0.7301 0.1752; H 0.6347 0.6895 0.0965; H 0.1552 0.9065 0.1720; H 0.0618 0.0382 0.1813; H 0.1787 0.9402 0.4222; H 0.2648 0.0044 0.3438; H 0.2067 0.5994 0.4526; H 0.0624 0.7069 0.4565; H 0.3721 0.7173 0.5010; H 0.3653 0.8103 0.3952; H 0.8378 0.8037 0.4427; H 0.7689 0.8872 0.5132; H 0.9026 0.9001 0.4539; H 0.4973 0.0067 0.4226; H 0.5525 0.8956 0.3755; H 0.4794 0.0337 0.3055; H 0.7616 0.1517 0.3708; H 0.6378 0.1341 0.4397; H 0.6031 0.2035 0.3243; H 0.5107 0.0903 0.1221; H 0.5264 0.2163 0.0593; H 0.5001 0.1920 0.1739; H 0.7302 0.2500 0.1998; H 0.7477 0.2718 0.0839; H 0.8785 0.1806 0.1621; H 0.9152 0.0019 0.0746; H 0.7809 0.0868 0.9992; H 0.7919 0.9534 0.0663; H 0.2031 0.3155 0.2248; H 0.2634 0.2208 0.3325; H 0.3676 0.2639 0.2570; H 0.4741 0.3543 0.3805; H 0.4011 0.2738 0.4569; H 0.3697 0.4124 0.4553; H 0.0911 0.4910 0.4300; H 0.0954 0.3587 0.4332; H 0.0132 0.4758 0.3421; H 0.5371 0.5123 0.2616; H 0.5760 0.4953 0.1546; H 0.5466 0.3897 0.2386; H 0.3481 0.3988 0.1005; H 0.4035 0.4965 0.0269; H 0.2384 0.5307 0.0389; H 0.2068 0.7409 0.0841; H 0.3681 0.7130 0.0613; H 0.3147 0.7396 0.1632"}, "gas": {"Mn2(C9H20N3)2(hmds)2": {"search": "The learned potential OrbMol-v2 relaxed 56 shaken starts, with any groups turned, and no other isomer tried. DFT relaxed the shape that it has in the crystal's start, and the potential's lowest. The first ended lower, by 1.3 kJ/mol.", "ligand_atoms_at_bonding_distance": "Mn has 3 N (×2)", "dipole_D_in_r²SCAN": 0.84, "structure_Å": "Mn 0.416 0.687 1.060; Mn -0.652 -0.779 -0.869; Si 2.871 1.142 3.033; Si 0.667 3.270 2.807; Si -1.064 -3.484 -2.394; Si -2.081 -0.896 -3.703; N -3.493 -0.955 1.405; N -1.964 -1.086 3.168; N 2.122 2.096 -1.922; N 2.769 -0.140 -2.224; N 1.417 1.784 2.368; N -1.294 -1.779 -2.451; N -1.205 -0.457 1.011; N 0.942 0.373 -0.809; C -2.167 -0.813 1.817; C 1.896 0.757 -1.612; C -3.857 1.161 0.137; C -4.185 -3.295 0.839; C 0.021 -2.595 3.085; C -2.515 0.727 4.806; C 1.039 4.240 -2.552; C 3.890 3.342 -0.664; C 4.140 -2.190 -1.916; C 2.260 -0.810 -4.581; C -3.893 -0.363 0.127; C -4.277 -2.128 1.823; C -0.597 -1.316 3.641; C -2.913 -0.613 4.186; C 1.067 3.054 -1.593; C 3.497 2.619 -1.953; C 2.789 -1.512 -1.716; C 3.122 0.035 -3.642; C 3.545 -0.198 1.879; C 2.632 0.331 4.728; C 4.222 2.442 3.284; C 0.426 3.451 4.674; C 1.616 4.806 2.244; C -1.032 3.370 1.973; C -2.665 -4.456 -2.660; C 0.167 -4.139 -3.674; C -0.358 -3.952 -0.698; C -1.637 -1.496 -5.442; C -3.971 -0.979 -3.611; C -1.604 0.931 -3.568; H -2.839 1.536 0.307; H -4.509 1.562 0.929; H -4.209 1.553 -0.831; H -4.799 -4.138 1.196; H -3.146 -3.643 0.745; H -4.543 -3.017 -0.163; H -0.594 -3.471 3.344; H 1.027 -2.743 3.508; H 0.113 -2.550 1.991; H -1.530 0.679 5.294; H -3.253 1.022 5.568; H -2.478 1.516 4.040; H 1.943 4.863 -2.484; H 0.178 4.882 -2.314; H 0.933 3.896 -3.593; H 3.347 4.289 -0.530; H 4.966 3.575 -0.682; H 3.683 2.709 0.212; H 4.383 -2.347 -2.978; H 4.127 -3.179 -1.433; H 4.947 -1.596 -1.459; H 2.446 -1.888 -4.468; H 2.476 -0.542 -5.627; H 1.191 -0.631 -4.388; H -4.925 -0.700 -0.063; H -3.274 -0.763 -0.699; H -5.329 -1.815 1.948; H -3.915 -2.458 2.804; H -0.655 -1.390 4.739; H 0.044 -0.442 3.417; H -2.998 -1.386 4.971; H -3.900 -0.510 3.718; H 0.116 2.509 -1.648; H 1.167 3.406 -0.547; H 4.169 1.765 -2.103; H 3.620 3.287 -2.823; H 1.983 -2.113 -2.179; H 2.558 -1.455 -0.644; H 4.192 -0.196 -3.786; H 2.985 1.095 -3.889; H 2.824 -1.027 1.758; H 4.473 -0.635 2.286; H 3.770 0.199 0.875; H 3.602 0.006 5.142; H 1.981 -0.555 4.676; H 2.181 1.034 5.447; H 4.463 2.987 2.358; H 5.148 1.961 3.644; H 3.925 3.187 4.041; H -0.127 2.598 5.097; H -0.130 4.372 4.916; H 1.397 3.508 5.194; H 2.630 4.845 2.673; H 1.084 5.721 2.557; H 1.718 4.840 1.147; H -0.946 3.390 0.872; H -1.555 4.295 2.270; H -1.684 2.522 2.243; H -3.450 -4.150 -1.952; H -2.496 -5.539 -2.534; H -3.056 -4.301 -3.679; H -0.156 -3.922 -4.703; H 0.270 -5.233 -3.579; H 1.168 -3.698 -3.539; H 0.632 -3.494 -0.526; H -0.222 -5.045 -0.625; H -1.017 -3.646 0.131; H -0.551 -1.503 -5.622; H -2.101 -0.842 -6.199; H -2.011 -2.518 -5.619; H -4.324 -2.023 -3.611; H -4.424 -0.473 -4.481; H -4.365 -0.494 -2.704; H -1.900 1.358 -2.592; H -2.110 1.527 -4.347; H -0.517 1.081 -3.681"}, "MnC15H38N4Si2 (the monomer)": {"search": "The learned potential OrbMol-v2 relaxed 40 shaken starts, with its groups turned and its ligands swung about the metal. DFT relaxed the shape that it has in the crystal's start, and the potential's lowest. The first ended lower, by 0.3 kJ/mol. The potential then pulled loose donor atoms onto the metal, and searched again if that helped. DFT relaxed the result, which gained under 0.3 kJ/mol, if anything.", "net_unpaired_electrons": 5, "ligand_atoms_at_bonding_distance": "Mn has 2 N", "dipole_D_in_r²SCAN": 2.87, "structure_Å": "Mn 0.261 0.252 0.252; Si 2.218 0.540 2.638; Si 1.474 3.024 0.924; N -0.813 -0.785 -0.784; N -2.259 -1.030 -2.644; N -1.796 -2.885 -1.269; N 1.394 1.346 1.345; C -1.568 -1.513 -1.512; C -3.222 1.107 -1.827; C -0.763 -1.637 -4.561; C 0.486 -3.748 -0.813; C -3.949 -2.911 0.015; C -2.275 0.426 -2.810; C -2.131 -1.798 -3.894; C -0.922 -3.512 -0.274; C -3.195 -3.343 -1.245; C 2.151 -1.325 2.324; C 1.400 0.867 4.307; C 4.030 1.050 2.756; C 1.351 4.145 2.436; C 3.065 3.444 0.002; C 0.025 3.425 -0.225; H -2.920 0.901 -0.790; H -4.253 0.747 -1.968; H -3.209 2.198 -1.976; H -0.715 -2.233 -5.486; H 0.035 -1.984 -3.886; H -0.559 -0.588 -4.823; H 0.459 -4.409 -1.693; H 1.118 -4.217 -0.042; H 0.955 -2.798 -1.106; H -3.479 -3.310 0.927; H -4.988 -3.272 -0.017; H -3.968 -1.813 0.091; H -2.610 0.626 -3.841; H -1.256 0.844 -2.705; H -2.935 -1.468 -4.573; H -2.304 -2.859 -3.675; H -1.380 -4.478 -0.010; H -0.875 -2.901 0.648; H -3.187 -4.443 -1.335; H -3.711 -2.947 -2.129; H 1.116 -1.709 2.285; H 2.662 -1.869 3.137; H 2.649 -1.601 1.379; H 1.904 0.310 5.114; H 0.343 0.557 4.292; H 1.430 1.936 4.568; H 4.562 0.854 1.812; H 4.542 0.491 3.557; H 4.136 2.123 2.984; H 0.422 3.958 2.997; H 1.360 5.206 2.137; H 2.197 3.990 3.126; H 3.954 3.261 0.627; H 3.082 4.504 -0.303; H 3.165 2.829 -0.907; H 0.051 2.836 -1.159; H 0.051 4.488 -0.519; H -0.948 3.243 0.262"}}}, "doubts": ["Some of these results are doubtful; see the notes after them."], "notes_on_the_results": {"doubts": ["In the relaxed crystal Mn to Mn (bridged, and perhaps no bond) is over 4% from the measured length, so the spin, the functional or the measured structure may be wrong."]}, "run_times": ["r²SCAN single point on a molecule, to choose its spin, in VASP, 13 runs (120 atoms): 339 to 2,143 s each on 32 vCPUs (AMD EPYC, Intel Xeon).", "rev-vdW-DF2 relaxation of a crystal and its cell in VASP (240 atoms): 2,773 s on 32 vCPUs (AMD EPYC).", "single points on a crystal, up to r²SCAN+rVV10, in VASP (240 atoms): 3,907 s on 32 vCPUs (Intel Xeon).", "single points on a crystal, up to PBE0, in VASP (240 atoms): 38,001 s on 32 vCPUs (AMD EPYC).", "rev-vdW-DF2 single point on a molecule in its crystal's shape, in VASP (120 atoms): 851 s on 32 vCPUs (Intel Xeon).", "a search of a molecule's shapes, with the learned potential OrbMol-v2, 4 runs (60 to 120 atoms): 140 to 1,137 s each on 8 vCPUs (AMD EPYC, Intel Xeon).", "rev-vdW-DF2 relaxation of a molecule in VASP, 2 runs (120 atoms): 7,896 to 11,740 s each on 32 vCPUs (AMD EPYC, Intel Xeon).", "single points on a molecule, up to r²SCAN+rVV10, in VASP (120 atoms): 2,556 s on 32 vCPUs (AMD EPYC).", "single points on a molecule, up to PBE0, in VASP (120 atoms): 3,529 s on 32 vCPUs (AMD EPYC).", "r²SCAN single point on a molecule, to choose its spin, in VASP, 3 runs (60 atoms): 136 to 275 s each on 16 vCPUs (AMD EPYC, Intel Xeon).", "rev-vdW-DF2 relaxation of a molecule in VASP, 3 runs (60 atoms): 1,800 to 6,392 s each on 16 vCPUs (AMD EPYC, Intel Xeon).", "single points on a molecule, up to r²SCAN+rVV10, in VASP (60 atoms): 7,488 s on 16 vCPUs (AMD EPYC).", "single points on a molecule, up to PBE0, in VASP (60 atoms): 7,928 s on 16 vCPUs (Intel Xeon)."]}